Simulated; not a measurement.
{"formula": "TmAs", "space_group": "Fm-3m", "property": "the band gap in LAK, TASK, mTASK or HLE17, semilocal stand-ins for a hybrid", "method": {"name": "a meta-GGA made for gaps, starting from the crystal as relaxed in r²SCAN", "program": "VASP 6.6.1", "settings": {"functional": "LAK"}, "run_in": "LAK", "in_general": "Each meta-GGA is self-consistent on the ground state's structure and magnetic order, without spin–orbit coupling. In our tests against measured gaps, mean errors for s–p semiconductors and wide-gap insulators were: TASK +0.1 and −0.5 eV, mTASK +0.4 and +0.5, LAK −0.2 and −2.4, HLE17 −0.3 and −1.7, and r²SCAN −0.6 and −2.5. All were low for oxides with empty d shells, and TASK averaged −0.7 in oxides and fluorides. VASP gives the levels, and our own scripts find the band edges. Any check in GPAW calls Libxc through a wrapper of our own for LAK and HLE17, and makes some of its PAW files afresh.", "caveats": ["Our PAW files hold the 4f electrons of Tm in the core, as those of a trivalent ion, so its 4f moments and levels are left out unless a method treats that shell by name."]}, "values": {"band_gap_in_LAK_in_eV": 0, "excess_of_the_least_direct_gap_over_the_band_gap_in_LAK_in_eV": null}, "structure": {"cell": {"a": 5.716}, "sites": [["Tm", "4a", 0, 0, 0], ["As", "4b", 0.5, 0.5, 0.5]], "relaxed_in": "r²SCAN", "starting_structure": "a measured one from the Crystallography Open Database"}, "notes_on_the_results": {"notes": ["Band gap in LAK, by VASP, on the structure that r²SCAN gave: none, as the valence and conduction bands overlap, by at least 0.59 eV. The valence bands' top is at Γ, and the conduction bands' bottom at X.", "Band gap in r²SCAN itself, by our DFT code in the ground state: none, so it is a metal."]}, "run_times": {"this_calculation": ["VASP, LAK ground state and band-edge search (2 atoms, 8×8×8 k-mesh): 42 s on 16 vCPUs (Intel Xeon)."]}}